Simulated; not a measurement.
{"formula": "FeTiO3", "space_group": "Pnma", "property": "orbital make-up of the electronic states", "method": {"name": "r²SCAN+U (U = 2.5 eV on Fe and 1.4 eV on Ti), with Löwdin's projections of the states", "program": "our DFT code", "known_error": "In our tests on eleven compounds of Cr to Ni, VASP's U, which acts on other orbitals than our DFT code's, gave the d states 1 to 9 points more of the valence edge, in one made the lowest empty state another band's, and moved the d states' centre up by up to 0.4 eV and the anion's p down by up to 0.6 in the five where those were compared, while another choice of orbitals often changes a share by 10 to 60% of itself."}, "notes": ["Our DFT code projects the states on free atoms' orbitals, made orthogonal by Löwdin's method, and our own script averages over energy, so counts and shares are approximate.", "A shell's centre is the mean energy of the middle 80% of its filled states, over all its element's atoms, and its marks are the means around their 10% and 90% points. Its count includes its share of the bonds, so a formally empty shell has one too.", "What a shell has below the lowest energy that is counted, as in the 2s bands of N, O and F, is left out, so its count can be short.", "Energies are from the valence-band top, and states are counted down to −12 eV. A shell may have gaps between its marks, so its centre is a mean and needn't be a level. Weight in a distant band can pull a mark far out, and the centre too.", "The U lowers the filled states of the shell that it acts on and raises the empty ones, so these figures depend on its size.", "The shares of the highest filled and the lowest empty state are means over any states that are degenerate with them. Those within 0.3 eV can differ, since a flatter band nearby can outweigh that state.", "The rest of the states lies in shells that aren't named, such as most elements' outer s, or in no orbital, as between the atoms. Most metals' empty p shells aren't projected on, so their neighbours' counts and shares take in part of that weight.", "The remaining notes are on the crystal's structure and ground state.", "In our tests on oxides, the gap in r²SCAN with a U missed measured ones by 0.5 eV on average, and was about as often too wide as too narrow.", "r²SCAN+U can choose the wrong magnetic order, or give one to a crystal that really has none."], "caution": "The crystal's structure or ground state is in some doubt; see the notes after the results.", "structure": {"cell": {"a": 5.224, "b": 7.477, "c": 5.193}, "sites": [["Fe", "4c", 0.0374, 0.25, 0.5108], ["Ti", "4a", 0, 0, 0], ["O", "4c", 0.4395, 0.25, 0.6056], ["O", "8d", 0.1794, 0.5573, 0.6743]], "relaxed_in": "r²SCAN+U (U = 2.5 eV on Fe and 1.4 eV on Ti)", "starting_structure": "a calculated one from the Open Quantum Materials Database"}, "values": {"filled_shells": {"Fe 3d": {"electrons_per_atom": 6.2, "centre_eV": -3.48, "lower_mark_eV": -6.0, "upper_mark_eV": -0.4}, "Ti 3d": {"electrons_per_atom": 1.9, "centre_eV": -4.76, "lower_mark_eV": -6.3, "upper_mark_eV": -2.2}, "O 2p": {"electrons_per_atom": 5.0, "centre_eV": -3.98, "lower_mark_eV": -6.1, "upper_mark_eV": -1.8}}, "shares_within_0.3_eV_of_the_valence_band_top_percent": {"Fe 3d": 86, "O 2p": 11, "Ti 3d": 3, "the rest": 1}, "shares_within_0.3_eV_of_the_conduction_band_bottom_percent": {"Ti 3d": 92, "Fe 3d": 4, "O 2p": 4, "the rest": 1}, "shares_of_the_highest_filled_state_percent": {"Fe 3d": 84, "O 2p": 13, "Ti 3d": 2, "the rest": 1}, "shares_of_the_lowest_empty_state_percent": {"Ti 3d": 98, "Fe 3d": 2}}, "ground_state": {"method": "r²SCAN+U", "program": "our DFT code", "energy_above_hull_meV_per_atom": 63, "magnetic_order": "antiferromagnetic"}, "notes_on_the_results": {"notes": ["The remaining notes are on the crystal's structure and ground state.", "The crystal lies 63 meV per atom above another structure of this formula, one from the Materials Project in space group P-1.", "The electrons with a U may settle in several states, and this is the lowest that a search found in this cell."]}, "run_times": {"this_property": ["Our DFT code, r²SCAN+U single point with density of states (20 atoms, 100 k-points, 968-point k-mesh for the density of states, spin-polarised): 70 s on 16 vCPUs (AMD EPYC)."]}}